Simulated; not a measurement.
{"material": "NaTa₀.₂₅Sb₀.₇₅O₃/AgNbO₃ on NaTa₀.₂₅Sb₀.₇₅O₃(001)", "family": "junctions of perovskite oxides", "design": {"substrate": "NaTa0.25Sb0.75O3", "face": "001", "first": "NaTa0.25Sb0.75O3", "second": "AgNbO3"}, "junction": "NaTa₀.₂₅Sb₀.₇₅O₃/AgNbO₃ on NaTa₀.₂₅Sb₀.₇₅O₃(001)", "structure": "perovskite", "substrate": "NaTa₀.₂₅Sb₀.₇₅O₃", "face": "(001)", "method": {"program": "dft", "version": "0.2.0 for most permittivities and relaxations of superlattices", "settings": "PAW at 520 eV. Each layer is relaxed in r²SCAN as a strained bulk crystal. Its band edges are those of a dielectric-dependent hybrid, which is PBE0 with its share of exact exchange set once to the inverse of the layer's electronic permittivity in r²SCAN. r²SCAN adds the shifts from a finer k-mesh and from spin–orbit coupling. The potentials at the atoms of an r²SCAN superlattice line up the two layers, whose middles are held while the interfaces relax, and the barriers are the mean of its two interfaces'."}, "check_against_measurements": {"summary": "The barrier for holes was compared with five measured junctions (Schafranek et al., 2011; Treske et al., 2015; Baniecki et al., 2017; Kim et al., 2019; Hoffmann et al., 2026), which are too few for a verdict. Two of the five are photoemission values that their authors think 0.3 and 0.4 eV too small, and two more junctions were left out since laboratories disagree. Its mean error was 0.58 eV in a value, more than the measured values' mean size of 0.34 eV, and 0.43 eV in a change between two junctions, which beats predicting no change (0.73 eV) only through one of the five. Two barriers calculated as 1.1 eV were measured as 0.16 and 0.30 eV, and one calculated as −0.54 eV as 0.15 eV. HSE06, which hadn't been chosen beforehand, did better on the same five, with 0.37 eV in a value and 0.16 eV in a change. The barrier for electrons did worse than predicting no change, with a mean error of 1.2 eV on six junctions, whose values were derived from valence offsets and gaps, or from tunnelling fits that their authors call underestimates (Kim et al., 2017 and 2019; Cho et al., 2021). Alloys and the gaps are unchecked.", "properties": {"barrier for holes": {"bar": "missed, with too few cases, an error in a change of 0.43 eV, against a bar of 0.35 and 0.73 for predicting no change, and an error in a value of 0.58 eV, against a bar of 0.17", "least_change_taken_as_resolved": "0.75 eV"}}, "failed": {"barrier for electrons": "an error in a change of 0.83 eV, against a bar of 0.13 and 0.27 for predicting no change"}}, "warnings": "An alloy is one small ordered cell, the interfaces are undoped, and the atoms don't vibrate. Whether a layer could be grown, or would relax its strain, separate or take another structure, is untested. Each bulk layer keeps a centre of inversion, so a ferroelectric is calculated unpolarised. The superlattice's free planes can polarise. In five junctions with a titanate, barring their moves in the plane changed the r²SCAN line-up by up to 0.05 eV. Relaxed in the DFT code's r²SCAN, eleven alloys' lattice constants lay from 0.1% below to 0.8% above the interpolated ones, so an alloy's strains can be out by that much. Two B cations in equal amounts are in rock-salt order, whose gap may be far from a random alloy's. The layers share an AO plane at one interface and a BO₂ plane at the other, and the barriers are the mean of the two. Those planes leave no charge even where the cations' valences differ, so any electron gas is left out.", "definitions": "The barrier for electrons is the second layer's conduction edge less the first's, and that for holes is the first's valence edge less the second's. Of the four methods, the last is the result, and the only one that the check against measurements speaks of. The substrate only sets the lattice in the plane. Strain is positive under tension, against a lattice that in an alloy is interpolated linearly between calculated ones.", "barriers_from_the_first_layer_into_the_second_eV": {"r²SCAN": {"electrons": -0.626, "holes": -0.975}, "HSE06": {"electrons": -0.609, "holes": -0.994}, "dielectric-dependent hybrid": {"electrons": -0.888, "holes": -1.733}, "that hybrid with spin–orbit coupling": {"electrons": -0.891, "holes": -1.798}}, "calculated_alignment": "straddling (type I)", "layers": [{"material": "NaTa₀.₂₅Sb₀.₇₅O₃", "is_an_ordered_model_of_an_alloy": true, "strains_along_the_cell_vectors_in_the_plane_percent": [0.0, 0.0], "principal_strains_in_the_plane_percent": [0.0, 0.0], "strain_along_the_growth_percent": 0.11, "mean_bonds_A": {"Ta–O": 1.975, "Sb–O": 1.978}, "mean_B_O_B_angles_degrees": {"in the plane": 153.3, "across the plane": 153.9}, "electronic_permittivity_r2scan": 3.95, "share_of_exact_exchange": 0.253, "orbitals_of_the_edges_r2scan": {"valence": {"O 2p": 0.998}, "conduction": {"O 2s": 0.198, "O 2p": 0.333, "Ta 6s": 0.019, "Ta 5d": 0.01, "Sb 5s": 0.376, "Na 3s": 0.06}}, "gap_eV": {"r²SCAN": 2.916, "HSE06": 3.915, "dielectric-dependent hybrid": 4.692, "that hybrid with spin–orbit coupling": 4.698}, "structure_before_relaxing_A": {"symbols": ["O", "O", "O", "O", "O", "O", "O", "O", "O", "O", "O", "O", "Ta", "Sb", "Sb", "Sb", "Na", "Na", "Na", "Na"], "cell": [[5.442, 0.0, 0.0], [0.0, 5.442, 0.0], [0.0, 0.0, 7.696]], "positions": [[1.22445, 1.49655, -0.192404], [3.94545, 1.22445, 0.192404], [1.49655, 4.21755, -0.192404], [4.21755, 3.94545, 0.192404], [0.272095, 0.0, 1.924], [2.448905, 2.721, 1.924], [1.22445, 1.49655, 4.040404], [3.94545, 1.22445, 3.655596], [1.49655, 4.21755, 4.040404], [4.21755, 3.94545, 3.655596], [-0.272095, 0.0, 5.772], [2.993095, 2.721, 5.772], [0.0, 0.0, 0.0], [2.721, 2.721, 0.0], [0.0, 0.0, 3.848], [2.721, 2.721, 3.848], [2.721, 0.0, 1.924], [0.0, 2.721, 1.924], [2.721, 0.0, 5.772], [0.0, 2.721, 5.772]]}, "structure_after_relaxing_A": {"symbols": ["O", "O", "O", "O", "O", "O", "O", "O", "O", "O", "O", "O", "Ta", "Sb", "Sb", "Sb", "Na", "Na", "Na", "Na"], "cell": [[5.442, 0.0, 0.0], [0.0, 5.442, 0.0], [-0.002363, 0.013284, 7.704389]], "positions": [[1.141465, 1.591994, 7.413774], [3.857589, 1.146168, 0.296271], [1.582049, 4.309116, 7.408118], [4.298172, 3.86329, 0.290614], [0.407038, 0.08721, 1.931652], [2.258459, 2.843909, 1.929374], [1.108168, 1.61334, 4.182651], [3.828134, 1.123933, 3.50686], [1.611504, 4.331351, 4.197529], [4.331469, 3.841944, 3.521738], [5.032599, -0.073926, 5.772736], [3.181178, 2.611375, 5.775015], [-0.0, -0.0, 0.0], [2.721, 2.721, 0.0], [-0.001181, 0.006642, 3.852194], [2.719819, 2.727642, 3.852194], [2.741958, -0.173879, 1.918118], [-0.039312, 2.549526, 1.922262], [2.697679, 0.187163, 5.786271], [0.03695, 2.905758, 5.782126]]}}, {"material": "AgNbO₃", "is_an_ordered_model_of_an_alloy": false, "strains_along_the_cell_vectors_in_the_plane_percent": [-2.03, -2.03], "principal_strains_in_the_plane_percent": [-2.03, -2.03], "strain_along_the_growth_percent": 1.5, "mean_bonds_A": {"Nb–O": 1.984}, "mean_B_O_B_angles_degrees": {"in the plane": 154.6, "across the plane": 167.0}, "electronic_permittivity_r2scan": 7.37, "share_of_exact_exchange": 0.136, "orbitals_of_the_edges_r2scan": {"valence": {"O 2p": 0.414, "Ag 4d": 0.585}, "conduction": {"Nb 4d": 0.998}}, "gap_eV": {"r²SCAN": 1.314, "HSE06": 2.312, "dielectric-dependent hybrid": 2.071, "that hybrid with spin–orbit coupling": 2.009}, "structure_before_relaxing_A": {"symbols": ["O", "O", "O", "O", "O", "O", "O", "O", "O", "O", "O", "O", "Nb", "Nb", "Nb", "Nb", "Ag", "Ag", "Ag", "Ag"], "cell": [[5.442, 0.0, 0.0], [0.0, 5.442, 0.0], [0.0, 0.0, 7.953473]], "positions": [[1.22445, 1.49655, -0.198836], [3.94545, 1.22445, 0.198836], [1.49655, 4.21755, -0.198836], [4.21755, 3.94545, 0.198836], [0.272102, 0.0, 1.988368], [2.448898, 2.721, 1.988368], [1.22445, 1.49655, 4.175572], [3.94545, 1.22445, 3.777901], [1.49655, 4.21755, 4.175572], [4.21755, 3.94545, 3.777901], [-0.272102, 0.0, 5.965104], [2.993102, 2.721, 5.965104], [0.0, 0.0, 0.0], [2.721, 2.721, 0.0], [0.0, 0.0, 3.976736], [2.721, 2.721, 3.976736], [2.721, 0.0, 1.988368], [0.0, 2.721, 1.988368], [2.721, 0.0, 5.965104], [0.0, 2.721, 5.965104]]}, "structure_after_relaxing_A": {"symbols": ["O", "O", "O", "O", "O", "O", "O", "O", "O", "O", "O", "O", "Nb", "Nb", "Nb", "Nb", "Ag", "Ag", "Ag", "Ag"], "cell": [[5.442, 0.0, 0.0], [0.0, 5.442, 0.0], [0.0, 0.0, 7.973949]], "positions": [[1.075585, 1.643489, 7.809254], [3.796585, 1.077511, 0.164695], [1.645415, 4.364489, 7.809254], [4.366415, 3.798511, 0.164695], [0.220271, 0.05688, 1.993487], [2.500729, 2.77788, 1.993487], [1.075585, 1.643489, 4.15167], [3.796585, 1.077511, 3.82228], [1.645415, 4.364489, 4.15167], [4.366415, 3.798511, 3.82228], [5.221729, -0.05688, 5.980462], [2.941271, 2.66412, 5.980462], [-0.0, -0.0, -0.0], [2.721, 2.721, -0.0], [-0.0, -0.0, 3.986975], [2.721, 2.721, 3.986975], [2.717634, -0.052533, 1.993487], [0.003366, 2.668467, 1.993487], [2.724366, 0.052533, 5.980462], [-0.003366, 2.773533, 5.980462]]}}], "superlattice": {"thicknesses_A": {"AgNbO₃": 21.9, "NaTa₀.₂₅Sb₀.₇₅O₃": 25.0}, "atoms_held": [1, 3, 6, 8, 11, 14, 17, 20, 23, 26, 29, 31, 34, 36, 39, 42, 45, 48, 51, 53, 56, 59, 63, 66, 70, 73, 76, 79, 82, 85, 89, 92, 95, 98, 102, 105, 108, 111, 115, 118], "structure_before_relaxing_A": {"symbols": ["O", "O", "O", "O", "O", "O", "O", "O", "O", "O", "O", "O", "O", "O", "O", "O", "O", "O", "O", "O", "O", "O", "O", "O", "O", "O", "O", "O", "O", "O", "O", "O", "O", "Nb", "Nb", "Nb", "Nb", "Nb", "Nb", "Nb", "Nb", "Nb", "Nb", "Nb", "Ag", "Ag", "Ag", "Ag", "Ag", "Ag", "Ag", "Ag", "Ag", "Ag", "Ag", "O", "O", "O", "O", "O", "O", "O", "O", "O", "O", "O", "O", "O", "O", "O", "O", "O", "O", "O", "O", "O", "O", "O", "O", "O", "O", "O", "O", "O", "O", "O", "O", "O", "O", "O", "O", "O", "O", "O", "Ta", "Ta", "Ta", "Sb", "Sb", "Sb", "Sb", "Sb", "Sb", "Sb", "Sb", "Sb", "Sb", "Na", "Na", "Na", "Na", "Na", "Na", "Na", "Na", "Na", "Na", "Na", "Na", "Na"], "cell": [[5.442, 0.0, 0.0], [0.0, 5.442, 0.0], [-0.00768, 0.043173, 46.967624]], "positions": [[1.067905, 1.686662, 46.802929], [1.075585, 1.643489, 7.809254], [1.075585, 1.643489, 15.783203], [3.796585, 1.077511, 8.138644], [3.796585, 1.077511, 16.112593], [1.637735, 4.407662, 46.802929], [1.645415, 4.364489, 7.809254], [1.645415, 4.364489, 15.783203], [4.366415, 3.798511, 8.138644], [4.366415, 3.798511, 16.112593], [0.220271, 0.05688, 1.993487], [0.220271, 0.05688, 9.967436], [0.220271, 0.05688, 17.941385], [2.500729, 2.77788, 1.993487], [2.500729, 2.77788, 9.967436], [2.500729, 2.77788, 17.941385], [1.075585, 1.643489, 4.15167], [1.075585, 1.643489, 12.125619], [1.075585, 1.643489, 20.099568], [3.796585, 1.077511, 3.82228], [3.796585, 1.077511, 11.796229], [3.796585, 1.077511, 19.770178], [1.645415, 4.364489, 4.15167], [1.645415, 4.364489, 12.125619], [1.645415, 4.364489, 20.099568], [4.366415, 3.798511, 3.82228], [4.366415, 3.798511, 11.796229], [4.366415, 3.798511, 19.770178], [5.221729, 5.38512, 5.980462], [5.221729, 5.38512, 13.954411], [2.941271, 2.66412, 5.980462], [2.941271, 2.66412, 13.954411], [2.941271, 2.66412, 21.92836], [0.0, -0.0, -0.0], [0.0, 5.442, 7.973949], [0.0, 5.442, 15.947898], [2.721, 2.721, 7.973949], [2.721, 2.721, 15.947898], [0.0, 5.442, 3.986975], [0.0, 5.442, 11.960924], [0.0, 5.442, 19.934873], [2.721, 2.721, 3.986975], [2.721, 2.721, 11.960924], [2.721, 2.721, 19.934873], [2.717634, 5.389467, 1.993487], [2.717634, 5.389467, 9.967436], [2.717634, 5.389467, 17.941385], [0.003366, 2.668467, 1.993487], [0.003366, 2.668467, 9.967436], [0.003366, 2.668467, 17.941385], [2.724366, 0.052533, 5.980462], [2.724366, 0.052533, 13.954411], [5.438634, 2.773533, 5.980462], [5.438634, 2.773533, 13.954411], [-0.003366, 2.773533, 21.92836], [1.143237, 1.582031, 23.563842], [1.140874, 1.595315, 31.268231], [1.138511, 1.608599, 38.97262], [3.856998, 1.149489, 24.150728], [3.854635, 1.162773, 31.855117], [3.852272, 1.176057, 39.559506], [3.857589, 1.146168, 0.296271], [1.583821, 4.299153, 23.558186], [1.581458, 4.312437, 31.262575], [1.579095, 4.325721, 38.966964], [4.297581, 3.866611, 24.145071], [4.295218, 3.879895, 31.84946], [4.292855, 3.893179, 39.553849], [4.298172, 3.86329, 0.290614], [0.406447, 0.090531, 25.786109], [0.404084, 0.103815, 33.490498], [0.401721, 0.117099, 41.194887], [2.257868, 2.84723, 25.783831], [2.255505, 2.860514, 33.48822], [2.253142, 2.873798, 41.192609], [1.107577, 1.616661, 28.037108], [1.105214, 1.629945, 35.741497], [1.102851, 1.643229, 43.445886], [3.827543, 1.127254, 27.361317], [3.82518, 1.140538, 35.065706], [3.822817, 1.153822, 42.770095], [1.610913, 4.334672, 28.051986], [1.60855, 4.347956, 35.756375], [1.606187, 4.36124, 43.460764], [4.330878, 3.845265, 27.376195], [4.328515, 3.858549, 35.080584], [4.326152, 3.871833, 42.784973], [5.034371, 5.358111, 21.922804], [5.032008, 5.371395, 29.627193], [5.029645, 5.384679, 37.331582], [5.027282, 5.397963, 45.035971], [3.180587, 2.614696, 29.629472], [3.178224, 2.62798, 37.333861], [3.175861, 2.641264, 45.03825], [-0.000591, 5.445321, 23.854457], [-0.002954, 5.458605, 31.558846], [-0.005317, 5.471889, 39.263235], [2.720409, 2.724321, 23.854457], [2.718046, 2.737605, 31.558846], [2.715683, 2.750889, 39.263235], [2.721, 2.721, 0.0], [-0.001772, 5.451963, 27.706651], [-0.004135, 5.465247, 35.41104], [-0.006498, 5.478531, 43.115429], [2.719228, 2.730963, 27.706651], [2.716865, 2.744247, 35.41104], [2.714502, 2.757531, 43.115429], [2.741367, 5.271442, 25.772575], [2.739004, 5.284726, 33.476964], [2.736641, 5.29801, 41.181353], [5.402097, 2.552847, 25.776719], [5.399734, 2.566131, 33.481108], [5.397371, 2.579415, 41.185497], [2.699451, 0.1772, 21.936339], [2.697088, 0.190484, 29.640728], [2.694725, 0.203768, 37.345117], [2.692362, 0.217052, 45.049506], [0.036359, 2.909079, 29.636583], [0.033996, 2.922363, 37.340972], [0.031633, 2.935647, 45.045361]]}, "structure_after_relaxing_A": {"symbols": ["O", "O", "O", "O", "O", "O", "O", "O", "O", "O", "O", "O", "O", "O", "O", "O", "O", "O", "O", "O", "O", "O", "O", "O", "O", "O", "O", "O", "O", "O", "O", "O", "O", "Nb", "Nb", "Nb", "Nb", "Nb", "Nb", "Nb", "Nb", "Nb", "Nb", "Nb", "Ag", "Ag", "Ag", "Ag", "Ag", "Ag", "Ag", "Ag", "Ag", "Ag", "Ag", "O", "O", "O", "O", "O", "O", "O", "O", "O", "O", "O", "O", "O", "O", "O", "O", "O", "O", "O", "O", "O", "O", "O", "O", "O", "O", "O", "O", "O", "O", "O", "O", "O", "O", "O", "O", "O", "O", "O", "Ta", "Ta", "Ta", "Sb", "Sb", "Sb", "Sb", "Sb", "Sb", "Sb", "Sb", "Sb", "Sb", "Na", "Na", "Na", "Na", "Na", "Na", "Na", "Na", "Na", "Na", "Na", "Na", "Na"], "cell": [[5.442, 0.0, 0.0], [0.0, 5.442, 0.0], [-0.00768, 0.043173, 46.967624]], "positions": [[1.133675, 1.612803, 46.702176], [1.075585, 1.643489, 7.809254], [1.057264, 1.660254, 15.761163], [3.796585, 1.077511, 8.138644], [3.812154, 1.102883, 16.121826], [1.577564, 4.329622, 46.695428], [1.645415, 4.364489, 7.809254], [1.660508, 4.380366, 15.775353], [4.366415, 3.798511, 8.138644], [4.343999, 3.82204, 16.132797], [0.283189, 0.059055, 2.003674], [0.220271, 0.05688, 9.967436], [0.248151, 0.086593, 17.932703], [2.41371, 2.796726, 1.985438], [2.500729, 2.77788, 9.967436], [2.458551, 2.77514, 17.945596], [1.066844, 1.652944, 4.185383], [1.075585, 1.643489, 12.125619], [1.132206, 1.574489, 20.167649], [3.83073, 1.113911, 3.802916], [3.796585, 1.077511, 11.796229], [3.770818, 1.056908, 19.760096], [1.665633, 4.37486, 4.186399], [1.645415, 4.364489, 12.125619], [1.61944, 4.332887, 20.15579], [4.343687, 3.832006, 3.805961], [4.366415, 3.798511, 11.796229], [4.373468, 3.792446, 19.690518], [5.216153, 5.3835, 5.985031], [5.221729, 5.38512, 13.954411], [2.946399, 2.659256, 5.971846], [2.941271, 2.66412, 13.954411], [3.063981, 2.671476, 21.899395], [0.004381, 0.002597, 0.022114], [0.0, 5.442, 7.973949], [0.016824, 5.353267, 15.950968], [2.721, 2.721, 7.973949], [2.688036, 2.634522, 15.943227], [0.038496, 5.341972, 3.988736], [0.0, 5.442, 11.960924], [-0.046158, 5.539339, 19.926239], [2.695173, 2.621175, 3.985016], [2.721, 2.721, 11.960924], [2.732316, 2.832747, 19.924686], [2.739416, 5.351347, 2.003184], [2.717634, 5.389467, 9.967436], [2.708855, 5.390959, 17.939154], [-0.03351, 2.613847, 1.997393], [0.003366, 2.668467, 9.967436], [0.002221, 2.647711, 17.936701], [2.759974, 0.026278, 5.989348], [2.724366, 0.052533, 13.954411], [5.407044, 2.747042, 5.987788], [5.438634, 2.773533, 13.954411], [0.03266, 2.83798, 21.897086], [1.150666, 1.589953, 23.577762], [1.140874, 1.595315, 31.268231], [1.137735, 1.6091, 38.97556], [3.862694, 1.15196, 24.11132], [3.854635, 1.162773, 31.855117], [3.850701, 1.174762, 39.560068], [3.814491, 1.093961, 0.246256], [1.632265, 4.345098, 23.597401], [1.581458, 4.312437, 31.262575], [1.579762, 4.326472, 38.969506], [4.302961, 3.876706, 24.172377], [4.295218, 3.879895, 31.84946], [4.294321, 3.89165, 39.55437], [4.338857, 3.808856, 0.241533], [0.399422, 0.101805, 25.786124], [0.404084, 0.103815, 33.490498], [0.396199, 0.115897, 41.19828], [2.266561, 2.834883, 25.783896], [2.255505, 2.860514, 33.48822], [2.257531, 2.873995, 41.195284], [1.108012, 1.619063, 28.038239], [1.105214, 1.629945, 35.741497], [1.093854, 1.651585, 43.443879], [3.826653, 1.126468, 27.363765], [3.82518, 1.140538, 35.065706], [3.817285, 1.149607, 42.782526], [1.614312, 4.336975, 28.046001], [1.60855, 4.347956, 35.756375], [1.611997, 4.367755, 43.460276], [4.334786, 3.843253, 27.378228], [4.328515, 3.858549, 35.080584], [4.329045, 3.86776, 42.801298], [5.110449, 5.357419, 21.892776], [5.033852, 5.370958, 29.626783], [5.029645, 5.384679, 37.331582], [5.050363, 5.40336, 45.047366], [3.181192, 2.61601, 29.630526], [3.178224, 2.62798, 37.333861], [3.154253, 2.639119, 45.046763], [0.004957, 5.433921, 23.847148], [-0.002954, 5.458605, 31.558846], [-0.005971, 5.472013, 39.26488], [2.729164, 2.734386, 23.855899], [2.718046, 2.737605, 31.558846], [2.71597, 2.751008, 39.264456], [2.720734, 2.718856, 0.016015], [-0.000989, 5.452979, 27.705876], [-0.004135, 5.465247, 35.41104], [-0.00566, 5.479205, 43.12157], [2.721723, 2.731739, 27.708352], [2.716865, 2.744247, 35.41104], [2.711369, 2.757022, 43.120627], [2.73911, 5.283737, 25.764768], [2.739004, 5.284726, 33.476964], [2.734838, 5.299029, 41.186108], [5.410447, 2.54533, 25.78553], [5.399734, 2.566131, 33.481108], [5.398349, 2.58164, 41.191924], [2.692734, 0.18923, 21.880935], [2.697517, 0.190359, 29.639999], [2.694725, 0.203768, 37.345117], [2.703074, 0.207387, 45.061872], [0.036512, 2.909642, 29.637203], [0.033996, 2.922363, 37.340972], [0.020001, 2.935317, 45.05882]]}}, "run_times": ["r²SCAN relaxation of a strained layer in the DFT code, 4 runs (20 atoms): 39 to 52 s each on 16 vCPUs (Intel Xeon).", "r²SCAN bands and permittivity of a strained layer in the DFT code, 2 runs (20 atoms): 89 to 108 s each on 16 vCPUs (AMD EPYC).", "r²SCAN, HSE06, dielectric-dependent hybrid and spin–orbit levels of a strained layer in the DFT code, 2 runs (20 atoms): 98 to 168 s each on 16 vCPUs (AMD EPYC).", "r²SCAN relaxation of the superlattice (120 atoms): 654 s on 16 vCPUs (Intel Xeon)."]}